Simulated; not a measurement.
{"formula": "GaSbO3", "space_group": "R-3", "property": "Mössbauer parameters", "of": {"nucleus": "121Sb"}, "method": {"name": "r²SCAN+rVV10", "program": "dft", "known_error": "In our tests its isomer shifts missed 16 measured ones by 0.5 mm/s on average, and its quadrupole couplings missed 83 measured ones of various elements, three of them Sb's, by 10% in the median."}, "notes": ["The parameters are for atoms at rest. Velocities are for the γ ray of 37.13 keV. The coupling is eQVzz, for the ground level's tabulated quadrupole moment Q of −543 mb (Stone, IAEA, INDC(NDS)-0833, 2021).", "The isomer shift is against InSb, from the density at the nucleus by a straight line that is fitted to the measured shifts of 16 sites. In our tests that line put InSb itself at +0.47 mm/s, and not at zero. How well it ranks similar crystals hasn't been tested.", "Spin–orbit coupling is left out, which can move the gradients at and beside Sb. In our tests it moved some heavy elements' by next to nothing, and Bi's in Bi₂Se₃ by over half.", "The remaining notes are on the crystal's structure and ground state.", "The gap in r²SCAN+rVV10 is typically 20 to 30% too narrow, by our tests."], "values": {"sites": {"Sb": {"isomer_shift_mm_per_s": -2.36, "quadrupole_coupling_mm_per_s": 15.53, "Vzz_1e21_V_per_m2": -35.4, "asymmetry": 0, "Vzz_axis": "along c"}}}, "structure": {"cell": {"a": 5.007, "c": 20.246}, "sites": [["Ga", "6c", 0, 0, 0.1667], ["Sb", "6c", 0, 0, 0.3995], ["O", "18f", 0.0004, 0.3464, 0.5537]], "relaxed_in": "r²SCAN+rVV10", "starting_structure": "a calculated one from the Open Quantum Materials Database"}, "ground_state": {"method": "r²SCAN+rVV10", "program": "dft", "energy_above_hull_meV_per_atom": 23, "magnetic_order": "none"}, "notes_on_the_results": {"notes": ["By Löwdin's projections, Sb's valence shell holds 1.62 s and 1.93 p electrons, of which the p orbital along the axis of Vzz holds 0.92 electrons, and the two across it 0.50 each on average. These counts move charge from anions to cations, so they compare only between sites with like neighbours, and to about 0.03 electron. In our tests such counts followed large changes of a gradient, but not always those of about 10%. In a few test crystals an s electron was worth about −19 mm/s of shift, and a p electron +1."]}, "run_times": {"this_property": ["r²SCAN+rVV10 single point with electric field gradients (10 atoms, 320 k-points): 14 s on 4 vCPUs (AMD EPYC).", "r²SCAN+rVV10 single point (10 atoms, 320 k-points): 18 s on 4 vCPUs (AMD EPYC).", "Together these used 2.1 vCPU-minutes."]}}